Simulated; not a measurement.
{"formula": "Zr5Ru6In", "space_group": "Immm", "property": "optical response and colour of a metal", "method": {"name": "r²SCAN", "program": "dft", "known_error": "In our tests on 21 metals, its reflectance near 633 nm missed the measured one by 4 percentage points in the median, but by 19 to 28 in copper, TiN and AuAl₂, and in an earlier test by 38 in VN."}, "notes": ["The spectrum is that of independent particles, without local fields or spin–orbit coupling. The free electrons' damping isn't calculated, but taken as 0.1 eV. The transitions between bands are smeared by 0.1 eV, and their lifetimes, which would smooth peaks and dips, are left out.", "A reflectance is a flat surface's at normal incidence, and the colour is that of its mirror reflection in daylight. They and ε are means over polarisations. The film is free-standing and has that mean ε, and the sunlight is AM1.5G. The sphere is far smaller than the wavelength, and a value for a range is a mean over photon energy. The dip is the lowest clear local minimum from 390 to 750 nm, and its place is only rough.", "The lowest plasmon is taken as the first energy at which ε₁ rises through zero with an ε₂ under 2, or under 5 if that zero is sharp. The strongest peak of energy loss can lie far higher. Over 8 eV ε₁ often grazes zero, so the plasmon can be many eV wide, and another zero could have counted. Its energy hasn't been tested against measurement."], "structure": {"cell": {"a": 4.587, "b": 6.517, "c": 13.755}, "sites": [["Zr", "2a", 0, 0, 0], ["Zr", "4i", 0, 0, 0.3409], ["Zr", "4j", 0.5, 0, 0.169], ["Ru", "4h", 0, 0.2601, 0.5], ["Ru", "8l", 0, 0.2456, 0.1694], ["In", "2d", 0.5, 0, 0.5]], "relaxed_in": "r²SCAN", "starting_structure": "a guess, made by putting other elements into a known structure and scaling its cell"}, "values": {"unscreened_plasma_energy_of_free_electrons_eV": 3.63, "least_unscreened_plasma_energy_over_polarisations_eV": 3.4, "polarisation_of_plasmon_and_onset": "along b", "lowest_plasmon_eV": 13.1, "interband_onset_eV": null, "reflectance_percent": {"450 nm": 51, "550 nm": 49, "633 nm": 51, "650 nm": 51}, "permittivity_at_633_nm": {"ε1": 10, "ε2": 23}, "dip_in_reflectance": {"wavelength_nm": 520, "reflectance_percent": 49}, "interband_ε2": {"0.5 eV": 25, "0.75 eV": 23, "1 eV": 24, "1.25 eV": 29, "1.5 eV": 28, "2 eV": 23, "3 eV": 23, "5 eV": 15}, "colour_CIELAB": {"L*": 76, "a*": 2, "b*": -1, "C*": 3}, "sunlight_absorbed_by_an_opaque_piece_percent": 47, "daylight_through_a_10_nm_film_percent": 21, "width_of_hyperbolic_range_eV": 0.0, "absorption_of_a_small_sphere_in_water_um2_per_um3": {"400 to 700 nm": 8.6, "700 to 1350 nm": 3.8}, "mean_interband_ε2_from_800_to_2500_nm": 26}, "ground_state": {"method": "r²SCAN", "program": "dft", "energy_above_hull_meV_per_atom": 0, "magnetic_order": "none"}, "notes_on_the_results": {"notes": ["The free electrons' plasma energy is 3.63 eV (3.6 along a, 3.9 along b and 3.4 along c). The plasmon is given for light polarised along b, where the crystal conducts best. That polarisation's ε₁ first rises through zero at 0.65 eV, but with an ε₂ of 25 that is too damped to count as a plasmon. The lowest zero that is sharp, or has little loss, is the plasmon at 13.10 eV.", "Up to 8 eV, the mean ε₂ of the transitions between bands has local peaks of 31 at 1.4 eV and 25 at 3.4 eV. For light polarised along b, the ε₂ of the transitions between bands is already over 1 at 0.3 eV, the lowest energy that is looked at, so no onset is given. A clear window, in which it stays under 1 just above the plasmon, is looked for only where the plasmon lies under 5 eV.", "At 633 nm, depending on the polarisation, it reflects 50% along a, 53% along b and 51% along c, a contrast of 3 points.", "The absorption of a small sphere of it in water has no strong, clear peak between 0.5 and 5 eV, but rises to 34 μm² per μm³ by 5 eV. The sphere's plasmon needs ε₁ near −3.5 and a small ε₂.", "From 3.83 eV to 4.04 eV, ε₁ is negative for one polarisation and positive for another, and that is the widest of several such stretches. But to count as hyperbolic it has to be larger in size than ε₂ in both, and no such range is 0.05 eV wide. Within that stretch it comes nearest at 3.92 eV, where ε is −0.81 + 22i along a, 0.55 + 20i along b and −0.75 + 21i along c."]}, "run_times": {"this_property": ["r²SCAN single point with independent-particle optics (12 atoms, 320 k-points, 160-point k-mesh for the optics, 201 bands, k·p interpolation between the k-points): 3.4 min on 4 vCPUs (Intel Xeon)."]}}